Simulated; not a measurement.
{"material": "Hf0.5Zr0.5O2 with Ge on 6.25% of the cation sites, as a (001) film at +1% biaxial strain", "series": ["Hf0.5Zr0.5O2 with 2 X on cation sites, in a cell of 32 formula units, as a (001) film at +1% strain: the element X changes", "Hf0.5Zr0.5O2 with 2 Ge on cation sites, in a cell of 32 formula units, as a (001) film: the strain changes", "Fluorite oxides with 2 Ge on cation sites, in a cell of 32 formula units, as a (001) film at +1% strain: the host changes"], "method": "Plane-wave PAW DFT in our DFT code, with static nuclei, in a neutral periodic cell of 32 formula units, Hf15Zr15Ge2O64. Structures were searched with the learned potential PET-MAD, which also proposed the steps, and relaxed on r²SCAN+rVV10's forces at the k-point (¼, ¼, ¼). Values in r²SCAN, PBEsol and LDA are each relaxed again in that functional, on its own lattice, and HSE06's are single points on the r²SCAN+rVV10 structures. Energies, gaps and charges are taken on four k-points that include Γ, after a search for lower electronic states, which also tries spin in the main method, and in the others if the gap is narrow. A gap is between the last filled and the first empty level there, a defect's included. The smooth cutoff is centred at 570 eV, or 510 eV in HSE06. The film is a bulk cell with no surfaces, whose plane is held at this strain from the same composition's stress-free polar phase (positive is tensile). It can stretch and shear out of that plane. The polar phase's long axis is a, its polar and spacer layers alternate along b, and its polar axis is c. Space groups are those of the pure oxides. Each phase was tested for a plateau by relaxing its atoms further, towards 0.001 eV/Å, and then its cell if they moved, and any fall of over 0.5 meV per formula unit was kept. The cations are in one fixed quasi-random arrangement. Coordinations are Hoppe's effective ones, with their weighted bond lengths. The search for the tetragonal phase leans against forms in which Hf and Zr lose their eighth bond, and of two searches for a sevenfold phase, one that keeps it whole is preferred to one that half collapses. Each rival phase is clamped to the same plane, in the lowest of the orientations that fit it best. The polar phase has the film's named orientation, and is listed again in its own lowest one, which is the fair match for its rivals. Lattices are in the first one's axes. The orientations that are tried follow the pure phase's shape and symmetry, so with dopants or vacancies an untried one can lie lower. The other methods keep the main one's orientations, which needn't be their lowest, as the functionals differ in how far they favour a denser one. A phase that wasn't found may last in an orientation that fits less well. Two cells' levels are lined up by the mean electrostatic potential at their O atoms. There is no vibrational, surface or interface energy.", "known_errors": ["The checks against measurements give mean differences, for r²SCAN+rVV10 unless another method is named. Our marks were set beforehand. A value's is in brackets, and changes between compositions or stresses have to be within 50% of their size, with 80% going the right way.", "The polar phase's lattice constants, against measured ones of HfO2 with Ce, Y or Zr and of ZrO2: 0.6% off on 16 values (mark 1%). This met our marks.", "The HSE06 gap, against a film of Hf0.5Zr0.5O2: 6% too high on 1 value (mark 10%). This met our marks.", "The tetragonal phase's energy over the monoclinic's at 0 K, against the heats of that change in hot HfO2 and ZrO2: 28% too high on 2 values (mark 30%); the change is 98% off. This missed our marks.", "Whether the dopants with which one lab found a high remanent polarisation (Y, La, Sr, Ba, Nd, Sm and Er) favour polar over monoclinic HfO2, at 6.25%, more than those with a low one (Al, Ga, In, Mg, Co and Ni): 42 of 42 pairs go the right way. This met our marks. The order within either group wasn't tested.", "Which way HfO2's phases move with more Y, Sr, Ba, Mg or Ce, against experiment: 5 of 6 go the right way. This met our marks. The wrong one is Mg's.", "Other dopants weren't checked, nor the effects of vacancies or strain.", "VASP's r²SCAN+rVV10 differs by 6% on 23 energies (of 36 meV per formula unit on average).", "In undoped crystals, on 33 energies (of 47 meV per formula unit on average), the differences from the RPA are 6% for r²SCAN+rVV10, 33% for r²SCAN, 13% for PBEsol, 35% for LDA and 50% for HSE06.", "A doped cell's stress-free phases are searched twice, the second time harder. So a lower form may remain.", "Another quasi-random arrangement of the dopants changed 84 energies between phases by 24% on average, and 28 meV per formula unit at most."], "doubts": ["Some of these results are doubtful; see the notes after them."], "energy_over_the_polar_phase_meV_per_formula_unit": {"monoclinic (P2₁/c)": {"r²SCAN+rVV10": -35.9, "r²SCAN": -50.9, "PBEsol": -51.2, "LDA": -40.3, "HSE06": -59.3, "methods_agree_on_the_sign": "yes"}, "antipolar orthorhombic (Pbca)": {"r²SCAN+rVV10": 22.3, "r²SCAN": 34.7, "PBEsol": 20.4, "LDA": 10.7, "HSE06": 37.8, "methods_agree_on_the_sign": "yes"}, "tetragonal (P4₂/nmc)": {"r²SCAN+rVV10": 0.6, "r²SCAN": -0.7, "PBEsol": 1.6, "LDA": 0.6, "HSE06": -3.2, "methods_agree_on_the_sign": "too close to tell"}, "best-oriented polar": {"r²SCAN+rVV10": -4.9, "r²SCAN": -4.9, "PBEsol": -4.5, "LDA": -4.5, "HSE06": -4.0, "methods_agree_on_the_sign": "yes"}}, "lowest_of_these": {"r²SCAN+rVV10": "monoclinic", "r²SCAN": "monoclinic", "PBEsol": "monoclinic", "LDA": "monoclinic", "HSE06": "monoclinic"}, "changes": {"from": "Hf0.5Zr0.5O2 with Ge on 6.25% of the cation sites, as a (001) film at 0% biaxial strain", "the monoclinic (P2₁/c) phase's energy over that of the polar phase in the film's named orientation, in meV per formula unit": {"r²SCAN+rVV10": -20.5, "r²SCAN": -27.2, "PBEsol": -16.8, "LDA": -12.4, "HSE06": -24.9, "methods_agree_on_the_sign": "yes"}, "the antipolar orthorhombic (Pbca) phase's energy over that of the polar phase in the film's named orientation, in meV per formula unit": {"r²SCAN+rVV10": 6.4, "r²SCAN": 7.7, "PBEsol": 6.1, "LDA": 3.9, "HSE06": 8.1, "methods_agree_on_the_sign": "yes"}, "the tetragonal (P4₂/nmc) phase's energy over that of the polar phase in the film's named orientation, in meV per formula unit": {"r²SCAN+rVV10": -4.2, "r²SCAN": -5.2, "PBEsol": -5.6, "LDA": -2.7, "HSE06": -4.5, "methods_agree_on_the_sign": "yes", "note": "In the other case the tetragonal cell has lost many of its eighth bonds."}, "the best-oriented polar phase's energy over that of the polar phase in the film's named orientation, in meV per formula unit": {"r²SCAN+rVV10": -4.9, "r²SCAN": -4.9, "PBEsol": -4.5, "LDA": -4.5, "HSE06": -4.0, "methods_agree_on_the_sign": "yes"}, "the polar phase's gap, in eV": {"r²SCAN+rVV10": 0.04, "r²SCAN": 0.05, "PBEsol": 0.05, "LDA": 0.04, "HSE06": 0.04, "methods_agree_on_the_sign": "yes"}, "the polar phase's last filled and first empty levels, in eV": {"HSE06": [-0.03, 0.02]}}, "phases": {"polar orthorhombic (Pca2₁)": {"search": "PET-MAD relaxed 17 starts, of which 17 kept this phase, and r²SCAN+rVV10 refined 2.", "r²SCAN+rVV10": {"a_b_c_A": [5.33, 5.068, 5.023], "angles_deg": [90.5, 89.8, 90.0], "volume_per_cation_site_A3": 33.92, "by_element": {"Ge": {"coordination": 5.5, "bond_A": 1.917, "bader_charge_e": 2.52}, "Hf": {"coordination": 6.3, "bond_A": 2.121, "bader_charge_e": 2.73}, "Zr": {"coordination": 6.5, "bond_A": 2.142, "bader_charge_e": 2.69}, "O": {"coordination": 3.2, "bond_A": 2.113, "bader_charge_e": -1.35}}, "mean_anion_shifts_from_fluorite_A": {"tetragonal_along_a": 0.398, "polar_along_c": 0.225, "antipolar_along_c": 0.265}, "mean_stress_in_the_plane_GPa": 3.9, "rms_shift_from_the_pure_phase_A": 0.16}, "r²SCAN": {"a_b_c_A": [5.355, 5.079, 5.039], "angles_deg": [90.5, 89.8, 90.0]}, "PBEsol": {"a_b_c_A": [5.32, 5.064, 5.016], "angles_deg": [90.6, 89.8, 90.0]}, "LDA": {"a_b_c_A": [5.266, 5.027, 4.971], "angles_deg": [90.6, 89.9, 90.0]}, "gap_eV": {"r²SCAN+rVV10": 4.44, "r²SCAN": 4.48, "PBEsol": 3.78, "LDA": 3.78, "HSE06": 5.59}}, "monoclinic (P2₁/c)": {"search": "PET-MAD relaxed 20 starts, of which 20 kept this phase, and r²SCAN+rVV10 refined 2.", "r²SCAN+rVV10": {"a_b_c_A": [5.33, 5.068, 5.136], "angles_deg": [89.9, 98.8, 90.0], "volume_per_cation_site_A3": 34.27, "by_element": {"Ge": {"coordination": 5.6, "bond_A": 1.92, "bader_charge_e": 2.53}, "Hf": {"coordination": 6.6, "bond_A": 2.116, "bader_charge_e": 2.72}, "Zr": {"coordination": 6.5, "bond_A": 2.124, "bader_charge_e": 2.69}, "O": {"coordination": 3.3, "bond_A": 2.106, "bader_charge_e": -1.35}}, "mean_stress_in_the_plane_GPa": -2.6}, "r²SCAN": {"a_b_c_A": [5.355, 5.079, 5.145], "angles_deg": [89.9, 98.9, 90.0]}, "PBEsol": {"a_b_c_A": [5.32, 5.064, 5.136], "angles_deg": [89.9, 99.1, 90.0]}, "LDA": {"a_b_c_A": [5.266, 5.027, 5.098], "angles_deg": [89.9, 99.2, 90.0]}, "gap_eV": {"r²SCAN+rVV10": 4.24, "r²SCAN": 4.25, "PBEsol": 3.55, "LDA": 3.53, "HSE06": 5.35}, "last_filled_and_first_empty_levels'_shifts_from_the_polar_phase_eV": {"HSE06": [0.06, -0.18]}}, "antipolar orthorhombic (Pbca)": {"search": "PET-MAD relaxed 26 starts, of which 26 kept this phase, and r²SCAN+rVV10 refined 3.", "r²SCAN+rVV10": {"a_b_c_A": [5.33, 5.068, 4.95], "angles_deg": [90.3, 89.8, 90.0], "volume_per_cation_site_A3": 33.43, "by_element": {"Ge": {"coordination": 5.3, "bond_A": 1.922, "bader_charge_e": 2.47}, "Hf": {"coordination": 6.8, "bond_A": 2.142, "bader_charge_e": 2.73}, "Zr": {"coordination": 6.7, "bond_A": 2.154, "bader_charge_e": 2.69}, "O": {"coordination": 3.3, "bond_A": 2.127, "bader_charge_e": -1.35}}, "mean_stress_in_the_plane_GPa": 5.4}, "r²SCAN": {"a_b_c_A": [5.355, 5.079, 4.962], "angles_deg": [90.3, 89.7, 90.0]}, "PBEsol": {"a_b_c_A": [5.32, 5.064, 4.946], "angles_deg": [90.2, 89.8, 90.0]}, "LDA": {"a_b_c_A": [5.266, 5.027, 4.907]}, "gap_eV": {"r²SCAN+rVV10": 3.81, "r²SCAN": 3.8, "PBEsol": 3.15, "LDA": 3.28, "HSE06": 4.95}, "last_filled_and_first_empty_levels'_shifts_from_the_polar_phase_eV": {"HSE06": [0.14, -0.51]}}, "tetragonal (P4₂/nmc)": {"search": "PET-MAD relaxed 17 starts, of which 17 kept this phase, and r²SCAN+rVV10 refined 2.", "r²SCAN+rVV10": {"a_b_c_A": [5.33, 5.068, 5.038], "angles_deg": [90.0, 86.1, 90.0], "volume_per_cation_site_A3": 33.95, "by_element": {"Ge": {"coordination": 4.0, "bond_A": 1.784, "bader_charge_e": 2.51}, "Hf": {"coordination": 6.1, "bond_A": 2.112, "bader_charge_e": 2.73}, "Zr": {"coordination": 6.4, "bond_A": 2.141, "bader_charge_e": 2.69}, "O": {"coordination": 2.9, "bond_A": 2.094, "bader_charge_e": -1.35}}, "mean_stress_in_the_plane_GPa": 2.7, "rms_shift_from_the_pure_phase_A": 0.25, "share_of_Hf_and_Zr_with_eight_bonds_of_those_that_vacancies_allow": 0.43}, "r²SCAN": {"a_b_c_A": [5.355, 5.079, 5.055], "angles_deg": [90.0, 85.5, 90.0]}, "PBEsol": {"a_b_c_A": [5.32, 5.064, 5.04], "angles_deg": [90.0, 85.2, 90.0]}, "LDA": {"a_b_c_A": [5.266, 5.027, 4.991], "angles_deg": [90.0, 86.0, 90.0]}, "gap_eV": {"r²SCAN+rVV10": 4.8, "r²SCAN": 4.8, "PBEsol": 4.23, "LDA": 4.23, "HSE06": 5.96}, "last_filled_and_first_empty_levels'_shifts_from_the_polar_phase_eV": {"HSE06": [-0.11, 0.26]}}, "best-oriented polar": {"search": "PET-MAD relaxed 18 starts, of which 18 kept this phase, and r²SCAN+rVV10 refined 2.", "r²SCAN+rVV10": {"a_b_c_A": [5.33, 5.068, 4.996], "angles_deg": [90.6, 90.0, 90.0], "volume_per_cation_site_A3": 33.74, "by_element": {"Ge": {"coordination": 5.6, "bond_A": 1.921, "bader_charge_e": 2.52}, "Hf": {"coordination": 6.4, "bond_A": 2.119, "bader_charge_e": 2.73}, "Zr": {"coordination": 6.5, "bond_A": 2.139, "bader_charge_e": 2.69}, "O": {"coordination": 3.2, "bond_A": 2.111, "bader_charge_e": -1.35}}, "mean_stress_in_the_plane_GPa": 2.1}, "r²SCAN": {"a_b_c_A": [5.355, 5.079, 5.009], "angles_deg": [90.5, 90.0, 90.0]}, "PBEsol": {"a_b_c_A": [5.32, 5.064, 4.991], "angles_deg": [90.6, 90.0, 90.0]}, "LDA": {"a_b_c_A": [5.266, 5.027, 4.95], "angles_deg": [90.6, 90.0, 90.0]}, "gap_eV": {"r²SCAN+rVV10": 4.44, "r²SCAN": 4.48, "PBEsol": 3.78, "LDA": 3.77, "HSE06": 5.59}, "last_filled_and_first_empty_levels'_shifts_from_the_polar_phase_eV": {"HSE06": [-0.01, -0.01]}}, "non-polar orthorhombic (Pbcn)": {"not_found": "It wasn't found without stress, so it wasn't tried as a film."}}, "r²SCAN+rVV10_structure_of_the_polar_phase": {"cell_A": [[10.661, 0.0, 0.0], [0.0, 10.136, 0.0], [0.028, -0.091, 10.045]], "fractional_positions": {"Ge": "0.0299 0.9928 0.0081; 0.2199 0.4977 0.2655", "Hf": "0.0172 0.0093 0.4989; 0.9790 0.2376 0.7519; 0.0087 0.5036 0.5023; 0.9852 0.7457 0.2569; 0.2643 0.2408 0.5022; 0.2608 0.7368 0.4910; 0.4897 0.2517 0.2543; 0.4795 0.2452 0.7504; 0.5232 0.5125 0.9947; 0.5178 0.5035 0.4995; 0.4881 0.7425 0.2484; 0.7266 0.0099 0.7479; 0.7636 0.2451 0.9965; 0.7673 0.2397 0.4954; 0.7684 0.7510 0.9998", "Zr": "0.9883 0.2342 0.2408; 0.0211 0.5070 0.0029; 0.9854 0.7476 0.7516; 0.2391 0.0086 0.2486; 0.2303 0.0045 0.7563; 0.2676 0.2576 0.0119; 0.2311 0.5086 0.7432; 0.2708 0.7364 0.0015; 0.5092 0.0090 0.0004; 0.5122 0.0089 0.4969; 0.4803 0.7417 0.7420; 0.7354 0.0070 0.2429; 0.7404 0.5060 0.2484; 0.7378 0.5112 0.7478; 0.7617 0.7463 0.5012", "O": "0.1435 0.1379 0.1232; 0.1149 0.1430 0.3768; 0.1365 0.1439 0.6305; 0.0800 0.1144 0.8784; 0.0782 0.4019 0.1796; 0.1828 0.4086 0.4243; 0.0656 0.4049 0.6723; 0.1792 0.4018 0.9162; 0.1653 0.6190 0.1327; 0.1059 0.6335 0.3736; 0.1333 0.6437 0.6229; 0.1130 0.6447 0.8800; 0.0691 0.9029 0.1661; 0.1757 0.9003 0.4157; 0.0665 0.9073 0.6697; 0.1786 0.9057 0.9336; 0.3935 0.1239 0.1295; 0.3626 0.1075 0.3771; 0.3852 0.1079 0.6271; 0.3467 0.1203 0.8788; 0.3192 0.3667 0.1863; 0.4316 0.3393 0.4316; 0.3173 0.3443 0.6740; 0.4327 0.3486 0.9281; 0.4138 0.6319 0.1039; 0.3462 0.6024 0.3499; 0.3835 0.6077 0.6091; 0.3632 0.6065 0.8642; 0.3252 0.8513 0.1706; 0.4271 0.8375 0.4252; 0.3113 0.8407 0.6700; 0.4254 0.8516 0.9121; 0.6431 0.1434 0.1220; 0.6134 0.1433 0.3713; 0.6347 0.1454 0.6218; 0.5964 0.1392 0.8728; 0.5733 0.4083 0.1713; 0.6799 0.4032 0.4224; 0.5661 0.4100 0.6772; 0.6855 0.4092 0.9216; 0.6537 0.6400 0.1224; 0.6075 0.6379 0.3721; 0.6356 0.6403 0.6213; 0.6134 0.6489 0.8719; 0.5696 0.9064 0.1726; 0.6789 0.9082 0.4219; 0.5656 0.9064 0.6701; 0.6806 0.9117 0.9267; 0.9025 0.0973 0.1000; 0.8652 0.1069 0.3631; 0.8859 0.1073 0.6147; 0.8355 0.1338 0.8521; 0.8256 0.3387 0.1723; 0.9302 0.3419 0.4194; 0.8194 0.3472 0.6664; 0.9330 0.3481 0.9247; 0.9018 0.6112 0.1287; 0.8590 0.6104 0.3777; 0.8868 0.6110 0.6263; 0.8634 0.6184 0.8773; 0.8200 0.8397 0.1803; 0.9295 0.8454 0.4274; 0.8158 0.8441 0.6794; 0.9342 0.8629 0.9298"}}, "notes_on_the_results": {"doubts": ["The cell that is listed as tetragonal is so only on average. It has distorted with the cell's own period, and only 43% of the Hf and Zr that could have eight bonds keep them. An undistorted tetragonal phase would lie higher."]}, "run_times": ["one phase's search with PET-MAD, and its r²SCAN+rVV10 relaxations in our DFT code, 5 runs (96 atoms): 207 to 347 s each on 4 vCPUs (AMD EPYC).", "one phase's search with PET-MAD, and its r²SCAN+rVV10 relaxations in our DFT code, 5 runs (96 atoms): 261 to 378 s each on 8 vCPUs (AMD EPYC).", "tighter r²SCAN+rVV10 relaxations of the phases in our DFT code, 6 runs (96 atoms): 62 to 147 s each on 8 vCPUs (AMD EPYC, Intel Xeon).", "one phase's r²SCAN+rVV10 relaxations in our DFT code as a clamped film, with starts and steps from PET-MAD, 5 runs (96 atoms): 218 to 467 s each on 8 vCPUs (AMD EPYC, Intel Xeon).", "r²SCAN+rVV10 single points in our DFT code, with a search for lower electronic states and Bader charges (96 atoms): 2,445 s on 8 vCPUs (Intel Xeon).", "the phases, bands and saddle relaxed again in r²SCAN, in our DFT code, with steps from PET-MAD (96 atoms): 5,563 s on 8 vCPUs (Intel Xeon).", "tighter r²SCAN relaxations of the phases in our DFT code (96 atoms): 269 s on 8 vCPUs (Intel Xeon).", "r²SCAN single points in our DFT code, with a search for lower electronic states (96 atoms): 944 s on 8 vCPUs (Intel Xeon).", "the phases, bands and saddle relaxed again in PBEsol, in our DFT code, with steps from PET-MAD (96 atoms): 2,372 s on 8 vCPUs (Intel Xeon).", "tighter PBEsol relaxations of the phases in our DFT code (96 atoms): 195 s on 8 vCPUs (Intel Xeon).", "PBEsol single points in our DFT code, with a search for lower electronic states (96 atoms): 398 s on 8 vCPUs (Intel Xeon).", "the phases, bands and saddle relaxed again in LDA, in our DFT code, with steps from PET-MAD (96 atoms): 2,166 s on 8 vCPUs (AMD EPYC).", "tighter LDA relaxations of the phases in our DFT code (96 atoms): 487 s on 8 vCPUs (Intel Xeon).", "LDA single points in our DFT code, with a search for lower electronic states (96 atoms): 165 s on 8 vCPUs (Intel Xeon).", "HSE06 single points in our DFT code, with a search for lower electronic states (96 atoms): 4,751 s on 16 vCPUs (Intel Xeon).", "HSE06 single points in our DFT code, with a search for lower electronic states (96 atoms): 91 s on one H100."]}